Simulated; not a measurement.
{"formula": "Hg2SnI2", "space_group": "Cmmm", "property": "plasma frequency and Fermi velocity", "method": {"name": "r²SCAN+rVV10", "program": "The DFT code and BoltzTraP2 26.3.1", "known_error": "In our tests on 28 metals, its plasma frequencies missed the measured ones by 13% in the median and were mostly too high, most of all in the magnets Fe and FeSn, at 1.7 and 2.6 times the measured."}, "notes": ["BoltzTraP2 interpolated the bands from 9728 irreducible k-points. The sums over the Fermi surface are at 300 K, without spin–orbit coupling. The plasma frequency is Drude's, unscreened. All electrons are taken to have one mean free path λ, which isn't calculated. Correlations that make electrons heavier are left out."], "caution": "Some of these results are doubtful; see the notes after them.", "values": {"plasma_frequency_eV": 1.67, "rms_fermi_velocity_1e5_m_per_s": 7.11, "resistivity_times_mean_free_path_1e-16_ohm_m2": 146, "lowest_plasma_frequency_eV": 0.59, "highest_plasma_frequency_eV": 2.76, "resistivity_times_mean_free_path_along_best_axis_1e-16_ohm_m2": 58.3, "resistivity_times_mean_free_path_along_worst_axis_1e-16_ohm_m2": 620}, "structure": {"cell": {"a": 8.548, "b": 9.57, "c": 4.402}, "sites": [["Hg", "4g", 0.3358, 0, 0], ["Sn", "2a", 0, 0, 0], ["I", "4j", 0, 0.2312, 0.5]], "relaxed_in": "r²SCAN+rVV10", "starting_structure": "a calculated one from the Alexandria database"}, "ground_state": {"method": "r²SCAN+rVV10", "program": "dft", "energy_above_hull_meV_per_atom": 62, "magnetic_order": "none"}, "notes_on_the_results": {"notes": ["The plasma frequency is 2.76 eV along a, 0.63 along b and 0.59 along c, with a root mean square of 1.67. On their own k-mesh, these sums have 0.076 states per eV and atom at the Fermi level.", "The resistivity times λ is 58.3 × 10⁻¹⁶ Ω m² along a, 582 along b and 620 along c, with a harmonic mean of 146.", "Its free electrons move almost only along one direction. Such a metal often opens a gap by a Peierls distortion, which needs a larger cell or less symmetry than the relaxation allows."]}, "run_times": {"this_property": ["r²SCAN+rVV10 single point with band energies (5 atoms, 252 k-points, bands at 80 k-points): 17 s on 4 vCPUs (Intel Xeon).", "r²SCAN+rVV10 single point with band energies, 13 runs (5 atoms, 252 k-points): from 7 s (bands at 320 k-points) to 58 s (bands at 3,243 k-points) on 16 vCPUs, summing to 4.3 min.", "BoltzTraP2, band interpolation and Boltzmann transport, 4 runs (5 atoms, 2 bands): from 3 s (80 irreducible k-points) to 9 s (1,282 irreducible k-points) on 4 vCPUs (Intel Xeon), summing to 20 s.", "BoltzTraP2, band interpolation and Boltzmann transport, 2 runs (5 atoms, 2 bands): 39 s (3,578 irreducible k-points) and 5.3 min (9,728 irreducible k-points) on 32 vCPUs (Intel Xeon).", "Together these used 4.4 vCPU-hours."]}}